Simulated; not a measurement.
{"formula": "AgCuZnSnTe4", "space_group": "I-4", "property": "electronic permittivity and Born charges", "method": {"name": "HSE06 perturbation theory, with the ions held, on the structure from r²SCAN+rVV10", "program": "dft", "known_error": "In our tests of HSE06 on 19 crystals without moments, the electronic permittivity was typically 2% from the measured one, and at worst 35% too low."}, "notes": ["HSE06, or a U, can also open a gap in a crystal that is really a metal, and an insulator's response then doesn't apply to it.", "The structure's stability wasn't tested in HSE06.", "The remaining notes are on the crystal's structure and ground state.", "The ground state's two gaps alone don't show whether spin–orbit coupling has inverted the bands.", "r²SCAN+rVV10 puts Cu's and Ag's filled d levels too high, so such a compound's gap is typically 0.6 to 1.1 eV too narrow, and can close."], "caution": "Some of these results are doubtful; see the notes after them.", "values": {"electronic_permittivity": null, "refractive_index": null, "principal_refractive_indices": null, "birefringence": null, "reflectance_below_the_gap": null, "electronic_polarisability_Å3_per_formula_unit": null, "electronic_permittivity_tensor": null, "born_charges_e": null}, "structure": {"cell": {"a": 6.198, "c": 12.423}, "sites": [["Ag", "2a", 0, 0, 0], ["Cu", "2b", 0, 0, 0.5], ["Zn", "2c", 0, 0.5, 0.25], ["Sn", "2d", 0, 0.5, 0.75], ["Te", "8g", 0.2263, 0.2468, 0.3807]], "relaxed_in": "r²SCAN+rVV10", "starting_structure": "a calculated one from the Open Quantum Materials Database"}, "ground_state": {"method": "r²SCAN+rVV10", "program": "dft", "energy_above_hull_meV_per_atom": 26, "magnetic_order": "none"}, "notes_on_the_results": {"notes": ["The numbers that follow are only as calculated, and are too unsure to count as results. The response to a field didn't converge with the k-points of our usual mesh, and no finer one was run.", "Electronic permittivity ε∞, with the ions held: 9.09 in the plane of a and b and 9.49 along c, with a mean of 9.22. Well below the gap and above the vibrations, the mean gives a refractive index of 3.037, and the birefringence is 0.066, with the higher index for a field along c.", "Born charges in e, as means over directions: Ag +1.07, Cu +0.87, Zn +2.24 (principal values +1.89, +2.42 and +2.42), Sn +2.64, Te −1.71 (principal values −2.54, −1.48 and −1.09).", "The crystal has no gap in r²SCAN+rVV10, and a separate run found one of 0.44 eV in HSE06. Band gap in HSE06, with spin–orbit coupling: 0.20 eV, against 0.44 eV without it.", "Where the gap without exact exchange is narrow or closed, as it is here, HSE06's electronic permittivity can be far off."]}, "run_times": {"this_property": ["HSE06 single point (8 atoms, 32 k-points): 20 s on 16 vCPUs (AMD EPYC).", "HSE06 DFPT permittivity and Born charges with their ground state (8 atoms, 32 k-points): 13 min on 16 vCPUs (AMD EPYC).", "Together these used 3.6 vCPU-hours."]}}